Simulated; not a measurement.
{"formula": "YBiSn2O7", "space_group": "Imma", "property": "band gap under pressure", "method": {"name": "r²SCAN, from cells of slightly less and more volume with the shape and atoms relaxed, at 0 K", "program": "dft", "known_error": "In our tests of r²SCAN on nine mostly stiff crystals without moments, the gap's dE/d ln V was on average 1.0 eV from the measured one and its dE/dP 7 meV per GPa, though a soft crystal's error per GPa can be many times that."}, "notes": ["The slopes leave out spin–orbit coupling, which can change them.", "The remaining notes are on the crystal's structure and ground state.", "With spin–orbit coupling a gap in r²SCAN is usually too narrow, so it needn't be nearer the real one than the gap without."], "values": {"gap_slope_with_pressure_meV_per_GPa": 9.0, "gap_slope_with_log_volume_eV": -1.62, "least_direct_gap_slope_with_log_volume_eV": -1.62, "hydrostatic_bulk_modulus_GPa": 181}, "structure": {"cell": {"a": 7.397, "b": 7.455, "c": 10.526}, "sites": [["Y", "4a", 0, 0, 0], ["Bi", "4c", 0.25, 0.25, 0.25], ["Sn", "4b", 0, 0, 0.5], ["Sn", "4d", 0.25, 0.25, 0.75], ["O", "4e", 0, 0.25, 0.1158], ["O", "4e", 0, 0.25, 0.4172], ["O", "4e", 0, 0.25, 0.8344], ["O", "16j", 0.2123, 0.0432, 0.6226]], "relaxed_in": "r²SCAN", "starting_structure": "a calculated one from the Materials Project"}, "ground_state": {"method": "r²SCAN", "program": "dft", "energy_above_hull_meV_per_atom": 9, "band_gap_eV": 3.49, "band_gap_with_spin_orbit_eV": 2.99, "magnetic_order": "none"}, "notes_on_the_results": {"notes": ["With 2% less and more volume (steps of 0.02 in ln V), and the shape and atoms relaxed, the pressure changes by +3.78 and −3.45 GPa, which is a bulk modulus of 181 GPa. Each 1% of volume changes a by 0.33%, b by 0.34% and c by 0.33%.", "The r²SCAN gap changes by +30 meV when squeezed and by −35 meV when stretched, so dE/d ln V is −1.62 eV and dE/dP is 9.0 meV per GPa.", "The gap stays direct, so the least direct gap has nearly the same slope.", "The remaining notes are on the crystal's structure and ground state.", "Without spin–orbit coupling, a wide gap in r²SCAN of an oxide of Bi is typically within about 10% of the measured edge of absorption."]}, "run_times": {"this_property": ["r²SCAN relaxation in a fixed cell, 6 runs (22 atoms, 5×5×5 k-mesh): from 7 s (1 step) to 17 s (4 steps) on 16 vCPUs (AMD EPYC), summing to 74 s.", "r²SCAN single point with band energies, 3 runs (22 atoms, 3×3×3 k-mesh, bands at 39 k-points): 6 to 8 s each on 16 vCPUs (AMD EPYC), summing to 22 s.", "Together these used 26 vCPU-minutes."]}}